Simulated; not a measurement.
{"formula": "ScZr2Ni9", "space_group": "R-3m", "property": "plasma frequency and Fermi velocity", "method": {"name": "r²SCAN", "program": "The DFT code and BoltzTraP2 26.3.1", "known_error": "In our tests on 28 metals, its plasma frequencies missed the measured ones by 13% in the median and were mostly too high, most of all in the magnets Fe and FeSn, at 1.7 and 2.6 times the measured."}, "notes": ["BoltzTraP2 interpolated the bands from 1030 irreducible k-points. The sums over the Fermi surface are at 300 K, without spin–orbit coupling. The plasma frequency is Drude's, unscreened. All electrons are taken to have one mean free path λ, which isn't calculated. Correlations that make electrons heavier are left out.", "These are the figures of the magnetic order that is given, and can change much with that order."], "caution": "The crystal's structure or ground state is in some doubt; see the notes after the results.", "values": {"plasma_frequency_eV": 2.64, "rms_fermi_velocity_1e5_m_per_s": 1.93, "resistivity_times_mean_free_path_1e-16_ohm_m2": 15.9, "lowest_plasma_frequency_eV": 2.39, "highest_plasma_frequency_eV": 2.75, "resistivity_times_mean_free_path_along_best_axis_1e-16_ohm_m2": 14.9, "resistivity_times_mean_free_path_along_worst_axis_1e-16_ohm_m2": 18.4, "spin_polarisation_of_current_percent": -2}, "structure": {"cell": {"a": 4.791, "c": 23.595}, "sites": [["Sc", "3a", 0, 0, 0], ["Zr", "6c", 0, 0, 0.1373], ["Ni", "3b", 0, 0, 0.5], ["Ni", "6c", 0, 0, 0.3337], ["Ni", "18h", 0.1648, 0.8352, 0.2495]], "relaxed_in": "r²SCAN", "starting_structure": "a calculated one from the Alexandria database"}, "ground_state": {"method": "r²SCAN", "program": "dft", "energy_above_hull_meV_per_atom": 52, "magnetic_order": "ferromagnetic", "kind_of_order_is_decided_in_this_method": false}, "notes_on_the_results": {"notes": ["The plasma frequency is 2.75 eV in the ab plane and 2.39 along c, with a root mean square of 2.64.", "The resistivity times λ is 14.9 × 10⁻¹⁶ Ω m² in the ab plane and 18.4 along c, with a harmonic mean of 15.9.", "The mean plasma frequency is 1.84 eV for the majority spin and 1.89 eV for the minority spin, which add in squares. In these sums the two spins have 0.23 and 0.71 states per eV and atom, with root-mean-square velocities of 2.74 and 1.59 × 10⁵ m/s. With one relaxation time, the current's spin polarisation is 2%, in favour of the minority spin.", "The remaining notes are on the crystal's structure and ground state.", "Another structure of this formula, one from Alexandria in space group P4/mmm, lies 25 meV per atom below the crystal.", "The magnetic order is undecided, since the lowest states are too close to rank with confidence. DFT often gives a metal weak moments that the real one lacks, so this one's may not be real."]}, "run_times": {"this_property": ["r²SCAN single point with band energies, 9 runs (12 atoms, 784 k-points, spin-polarised): from 30 s (bands at 58 k-points) to 1.8 min (bands at 320 k-points) on 16 vCPUs (Intel Xeon), summing to 10 min.", "BoltzTraP2, band interpolation and Boltzmann transport, 4 runs (12 atoms): from 7 s (20 bands, 58 irreducible k-points) to 12 s (20 bands, 1,030 irreducible k-points) on 4 vCPUs (Intel Xeon), summing to 37 s.", "Together these used 2.8 vCPU-hours."]}}